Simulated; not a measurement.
{"material": "amorphous SiO₂/largely crystalline HfO₂ with an oxide layer of 75% Tb and 25% Sc", "family": "dipole layers between amorphous silica and largely crystalline hafnia", "design": {"dopant": "Sc", "codopant": "Tb", "share": 75}, "added_cations_1e14_per_cm2": {"Sc": 1.81, "Tb": 5.44}, "method": "Learned potentials made this structure. NEP89 quenched the two films, and PET-MAD relaxed them, and then, with every mass set to 25 u, melted the middle of the stack at 5000 K, held it at 3200 K for 4.5 ps, cooled it to 1400 K in 9 ps and then to 100 K, and relaxed it. r²SCAN in our DFT code at 500 eV (PAW, Γ point, dipole correction) then relaxed it for up to 12 steps, towards 0.12 eV/Å. Atoms tagged 0 stayed where the potentials put them, and those tagged 2 moved as one body. The undoped stacks' and crystalline oxides' values were calculated beforehand in our DFT code, with the same PAW files. A threshold shift is the vacuum step of a blank, which is the same stack with a layer of HfO₂, less this stack's. The learned potential is poor for open 4f shells, so it melted Y in place of Tb, and only the DFT relaxation tells the two apart. There Tb is trivalent, with its 4f electrons held in the core, so their levels are left out of the gap.", "check_against_measurements": {"summary": "This method missed its check against measured shifts twice. At first, against the stack with no layer, only three of La, Al, Y, Mg and Sc had the right sign, where four were asked. The blank was brought in after that, and Ti, Ta, Sr and three lanthanides were tried, the last with Y standing in for them in the melt. Differences between layers were then 0.32 V off (root mean square), where 0.25 was allowed and predicting no change gives 0.44. Against the blank, ten of the 11 shifts were too negative, and two of the three measured as positive weren't reproduced. The most negative shift was about twice the largest reported for it, and for the four new elements with negative measured shifts, differences were no better than predicting none. So the check supports a large change's direction, and not its size. Most measured doses are unknown, and two values are inferred from abstracts. The other elements, and the gap, thickness and energy, are unchecked.", "properties": {"threshold shift": {"bar": "missed, with differences between layers 0.32 V off, where 0.25 was allowed and predicting no change gives 0.44, and two of three measured positive shifts not reproduced", "least_change_taken_as_resolved": "0.75 V"}}}, "limits": "There is no silicon channel, gate metal or fixed charge, and the layer was put at the interface by hand. The potentials have no explicit long-range electrostatics. PET-MAD's energies favour large dipoles more than r²SCAN's do, so it probably exaggerates differences between layers. The slab's free faces can set its gap. The melt's height is fixed by an assumed volume for each oxide, which the added thickness mostly repeats.", "caution": "Some of these results are doubtful; see the notes after them.", "zero_of_the_shifts": "The blank only adds HfO₂ to HfO₂, which should shift nothing, yet its vacuum step lies 0.26 ± 0.05 V from that of the stack with no layer, for an unknown cause. So the zero of these shifts is unsure by about that much, and those from the blank were mostly more negative than the measured ones. This layer's mean shift is negative from the blank and positive from the stack with no layer, so the calculation doesn't show which way it moves a threshold.", "cells": 127, "threshold_shift_V": {"mean": -0.254, "standard_error": 0.078}, "added_thickness_angstrom": {"mean": 2.485, "standard_error": 0.023}, "slab_gap_r2SCAN_plus_HSE06_opening_eV": {"mean": 4.939, "standard_error": 0.055}, "energy_per_cation_from_crystalline_oxide_eV": {"mean": -0.027, "standard_error": 0.031}, "single_cells_shifts_V": [0.54, -0.44, 0.03, -0.13, 0.16, 0.65, 1.36, -0.43, -0.9, -0.6, 0.75, -1.16, -0.33, -1.14, 0.83, -0.14, -0.58, 0.37, -0.26, 0.64, -0.44, -0.7, -0.04, -1.29, 1.74, 0.5, -0.19, 0.29, -1.24, -0.58, -2.46, -1.38, 0.31, 1.21, 0.56, -1.31, -0.19, -1.42, -1.38, 0.31, -0.04, 0.28, -0.75, -0.45, 0.27, 0.97, 1.13, -0.89, -0.3, -0.14, -0.35, -1.42, 0.18, 0.1, 0.44, -1.4, 0.25, 0.44, 0.28, -0.76, -0.0, -0.47, -1.62, -0.46, -0.23, -0.61, -0.96, -1.09, -0.07, -1.46, 0.58, 2.81, -0.85, 0.12, 0.54, -1.48, -2.08, -1.45, -0.46, -1.11, 0.99, 1.21, -0.11, 0.52, -0.67, -0.2, 0.36, -0.89, -0.74, 2.27, -0.46, -1.08, 0.78, -1.04, -1.61, -1.31, 1.08, -0.38, 0.21, -0.56, -0.62, -0.1, -1.57, -0.08, -0.26, 0.01, -0.24, -0.7, -0.6, -0.13, -1.29, -0.62, -0.34, 0.46, -0.49, -0.54, -0.44, -2.43, -0.81, 0.25, 0.04, 1.4, -1.07, 0.19, 1.09, -0.9, 0.24], "report": "Means over 127 cells, each ± its standard error. Learned potentials melted, quenched and relaxed them, and r²SCAN relaxed their middles further.\nLeft out: 1 because the gap was under 0.2 eV.\nThreshold shift from the blank: −0.25 ± 0.08 V. Single cells scatter by 0.88 V, with quartiles of −0.83, −0.26 and +0.28 V.\nThat is a dipole of −0.09 ± 0.03 D for each added cation, counted positive where the hafnia's side is positive.\nFrom the stack with no layer, the shift would be +0.01 ± 0.08 V. The check against measurements didn't settle which zero is better.\nFormal ionic charges on the same atoms, with no electronic screening, would give −0.20 ± 0.32 V from the blank.\nIn 4 of the cells, HSE06 at fixed atoms moves the shift by +0.02 ± 0.01 V. That isn't included.\nMeasured with Sc alone, in other stacks: −0.05 V for a whole film of its oxide, with fixed charge taken out (Adachi et al., ECS Transactions 11(4), 157, 2007).\nNo measured shift was compared for Tb.\nSc: effective coordination number 4.7, with Sc–O bonds of 2.06 Å. Of its oxygens, 43% also bind Si and 54% Hf. Its depths have a standard deviation of 1.9 Å.\nTb: effective coordination number 5.3, with Tb–O bonds of 2.28 Å. Of its oxygens, 46% also bind Si and 58% Hf. Its depths have a standard deviation of 1.9 Å.\nAgainst the stack with no layer, Si–O–Si bridges change by −3.0 ± 0.2 a cell, and oxygens on just one Si by +6.2 ± 0.4. Against the blank, whose HfO₂ itself opens about two bridges, they change by −1.0 ± 0.2 and +2.1 ± 0.3.\nThickness added to the stack with no layer: +2.48 ± 0.02 Å. The melt was held 2.60 Å taller, by an assumed 35.8 Å³ for each added cation with its oxygen, so this thickness mostly repeats an input.\nGap of the whole slab: 4.94 ± 0.05 eV, against 5.09 in the blank. It is r²SCAN's mean of 3.92 eV, plus the 1.02 eV that HSE06 adds in 4 of the cells.\nIn r²SCAN the highest filled state lies 95% on O, with 25% in the two unmelted outer layers. In r²SCAN the lowest empty state lies 44% on O, 43% on Hf, 6% on Sc, with 58% in the two unmelted outer layers. A state's shares are as our DFT code divides it among the atoms, and another division would give other shares.\nEnergy to take in a cation from Sc₂O₃ (space group 206, relaxed in r²SCAN in VASP) and Tb₂O₃ (space group 206, relaxed in r²SCAN in VASP): −0.03 ± 0.03 eV. It includes what the fast quench leaves in the glass.\nThe learned potential is poor for open 4f shells, so it melted Y in place of Tb, and only the DFT relaxation tells the two apart. There Tb is trivalent, with its 4f electrons held in the core, so their levels are left out of the gap.\nr²SCAN's root mean square force on the melted atoms was 0.21 eV/Å before it relaxed them. The largest force left in a cell has a median of 0.10 eV/Å, and is at most 1.75.", "notes_on_the_results": {"known_limit": "Where our DFT code holds a lanthanide's 4f shell in the core, it uses pslibrary's PAW files with an added f projector. That projector was set by agreement with VASP, so a repeat in VASP isn't wholly independent. "}, "run_times": ["melt and quench of 2 cells with the learned potential PET-MAD, 64 runs (164 atoms): 1,965 to 4,419 s each on 4 vCPUs (AMD EPYC, Intel Xeon).", "r²SCAN relaxation in our DFT code, 128 runs (164 atoms): 109 to 863 s each on 16 vCPUs (AMD EPYC, Intel Xeon).", "HSE06 single point in our DFT code, 4 runs (164 atoms): 542 to 845 s each on 16 vCPUs (AMD EPYC, Intel Xeon)."]}